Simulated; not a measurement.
{"material": "amorphous Hf oxynitride with 43% N", "nominal_atomic_percent": {"Hf": 37.79, "N": 26.75, "O": 35.46}, "how_its_cells_were_made": "The learned potential PET-MAD-S 1.6 cooled 6 melts of about 100 atoms (starting temperature 4400 to 4500 K) at 96 to 99 K/ps, with its pressure corrected to DFT's, to 45% of their starting temperature, and then to 300 K in a few ps. VASP, in r²SCAN+rVV10 without spin, then relaxed each glass's atoms and volume at 0 K. Springs kept the hot anions from pairing. So fast a quench leaves more disorder than a real glass has, and the composition may really crystallise or unmix.", "cell": "Number 5 of 6. One cell's values scatter about the glass's.", "atoms_in_the_cell": {"Hf": 37, "N": 26, "O": 35}, "structure": {"method": "A learned potential's quench, last relaxed in r²SCAN+rVV10 by our DFT code.", "cubic_cell_side_angstrom": 10.752, "positions_angstrom": {"Hf": [[1.91, 5.0, 3.94], [5.24, 8.6, 1.1], [10.07, 5.22, 1.72], [5.58, 8.81, 4.61], [7.34, 3.21, 2.75], [2.05, 7.42, 1.39], [2.16, 2.54, 6.29], [8.09, 6.33, 5.23], [4.13, 3.75, 8.84], [8.88, 4.71, 7.98], [2.17, 9.98, 6.66], [9.95, 3.56, 5.13], [2.46, 7.5, 9.25], [7.9, 9.5, 7.02], [5.7, 4.06, 5.98], [3.59, 4.63, 0.93], [0.26, 8.14, 4.02], [8.29, 8.46, 2.37], [5.31, 0.96, 7.42], [7.63, 10.65, 10.22], [5.29, 1.69, 0.6], [9.69, 7.61, 9.94], [0.26, 10.04, 1.17], [10.25, 0.51, 4.22], [7.1, 5.81, 0.63], [9.94, 1.48, 7.58], [7.24, 0.75, 4.61], [0.52, 6.46, 6.76], [2.79, 10.46, 3.44], [3.52, 6.99, 6.45], [2.61, 1.19, 9.23], [1.52, 2.23, 1.32], [0.97, 4.51, 9.47], [9.27, 2.59, 10.74], [5.91, 6.36, 8.68], [5.29, 5.64, 3.34], [4.05, 2.55, 3.54]], "N": [[0.75, 8.33, 10.63], [9.91, 9.57, 3.02], [3.06, 2.93, 10.66], [4.09, 4.33, 4.67], [8.34, 4.19, 1.27], [4.95, 1.87, 9.3], [7.32, 1.74, 0.46], [8.77, 1.99, 3.82], [9.57, 5.37, 6.13], [5.42, 3.98, 1.95], [10.05, 3.26, 8.9], [10.46, 6.04, 8.72], [6.35, 7.11, 2.24], [3.16, 1.26, 4.91], [1.21, 4.27, 5.72], [1.69, 8.27, 7.5], [5.17, 5.09, 10.08], [8.94, 6.81, 0.9], [2.5, 3.58, 2.54], [8.97, 0.13, 6.02], [0.27, 3.84, 0.57], [1.25, 0.92, 7.66], [7.05, 4.71, 4.28], [1.64, 9.06, 2.44], [7.07, 9.72, 3.49], [2.2, 5.85, 10.61]], "O": [[4.66, 5.24, 7.36], [6.07, 10.3, 5.96], [9.09, 7.04, 3.61], [1.13, 9.91, 4.9], [4.33, 7.65, 8.23], [8.9, 9.49, 0.57], [5.98, 1.74, 3.3], [1.09, 0.87, 2.85], [10.62, 4.29, 3.41], [6.36, 2.13, 6.01], [1.91, 6.84, 5.09], [7.79, 5.74, 9.4], [4.4, 9.22, 2.95], [8.79, 2.96, 6.73], [3.66, 1.09, 2.04], [5.72, 10.41, 0.41], [10.32, 1.27, 0.98], [3.7, 9.0, 5.61], [6.77, 10.63, 8.36], [8.66, 8.78, 8.69], [3.47, 6.18, 2.44], [2.17, 3.19, 8.36], [10.15, 7.91, 5.84], [6.3, 7.66, 10.34], [4.22, 2.77, 7.0], [0.79, 6.47, 2.72], [3.56, 8.22, 0.19], [1.77, 0.43, 0.07], [9.13, 0.84, 9.29], [0.28, 1.88, 5.54], [7.05, 5.34, 7.01], [5.05, 6.85, 5.02], [2.28, 5.88, 7.86], [3.66, 10.67, 7.96], [7.16, 7.96, 5.99]]}}, "density": {"method": "The volume that VASP's r²SCAN+rVV10 gave after the learned potential's quench.", "known_error": "It was 4% from the measured density (root mean square) in 45 oxide glasses and dense films.", "g_per_cm3": 10.1}, "thermal_conductivity": {"method": "Calculated by the harmonic theory of Allen and Feldman, in r²SCAN+rVV10 without spin, by our plane-wave PAW DFT code. That relaxed the cell's atoms again at its volume, to 0.003 eV/Å, and found its force constants by perturbation theory, at 500 eV and Γ. They were interpolated to 4×4×4 wavevectors, with the long-ranged forces of the Born charges. A mode's diffusivity sums its couplings to the others by the heat flux, and we gave that sum's delta function a Gaussian's standard deviation of 1.1 meV, which is four spacings of the lower half of the modes. The modes have Bose–Einstein statistics, and the structure is frozen at every temperature. Anharmonicity, the long free paths of sound waves, any electrons' heat and a film's interfaces are left out.", "known_error": "It usually reads low, and it failed its check on films. For about 55 bulk oxide glasses at room temperature, it gave a median 0.8 of the measured value, and 0.65 to 1.1 for eight in ten. About a quarter of those were measured as diffusivities, which we multiplied by our own heat capacities. For 19 oxide and nitride films the median was 0.8 too, but that range was 0.5 to 1.6, and it predicted the changes between one laboratory's films no better than assuming none. In–Zn and In–Ga–Zn oxides read 0.45 to 0.75, and no oxide of Hf or Zr could be checked. Other temperatures are nearly unchecked, and the cold values can be much lower still, as Si₃N₄'s was at 100 K.", "at_300_k_w_per_m_k": 0.841, "along_x_y_and_z_at_300_k_w_per_m_k": [0.809, 0.81, 0.904], "by_temperature_w_per_m_k": {"100 K": 0.428, "150 K": 0.576, "200 K": 0.692, "250 K": 0.778, "300 K": 0.841, "400 K": 0.922, "500 K": 0.967, "600 K": 0.994}}, "dielectric_response": {"method": "Perturbation theory in r²SCAN+rVV10 by our DFT code, on a shifted 2×2×2 mesh, with the ions' part from the harmonic modes at Γ. One soft mode can dominate that part in a cell.", "known_error": "These weren't themselves checked against measurements. In 356 oxide cells both constants were a median 2% above those of a method in VASP, whose static constant erred by about 25% against measured oxides. That one was 1.6 to 1.8 times too high for five of nine films with much La or Zr, and only 0.4 to 0.6 of the four highest measured constants, those of Nb₂O₅, SrTa₂O₆, LaLuO₃ and a bismuth borate.", "electronic_dielectric_constant": 5.88, "static_dielectric_constant": 26.5, "mean_born_charges_e": {"Hf": 4.92, "N": -3.37, "O": -2.71}}, "run_times": ["r²SCAN+rVV10 relaxation, perturbation theory with a field and Allen–Feldman sums in our DFT code (98 atoms): 1,022 s on 16 vCPUs (AMD EPYC)."]}